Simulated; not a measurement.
{"formula": "LaPdBi", "space_group": "F-43m", "property": "relaxed structure and ground state", "method": {"name": "r²SCAN", "program": "VASP 6.6.1", "in_general": "The crystal is relaxed with density functional theory in VASP, a plane-wave PAW code, using r²SCAN, a meta-GGA functional, with spin. DFT starts from a learned potential's guess (PET-MAD or PET-OMat) where that lies near the starting structure, and from the starting structure too where the guess goes far. A few collinear magnetic orders are tried wherever a moment survives, and the relaxation keeps the starting symmetry unless such an order lowers it. All this is at 0 K, for perfectly ordered crystals, without zero-point energy, spin–orbit coupling, a Hubbard U or long-range dispersion forces. VASP gives the energies, forces and stresses, and our own optimiser moves the atoms and the cell, with the stress corrected for the finite cutoff.", "caveats": ["Spin–orbit coupling, which is left out, may narrow or close this gap. In our tests on 266 insulators with bismuth, pooled over methods from PBE and r²SCAN to hybrids and G₀W₀, it took 0.45 eV off the gap in the median, and up to 1.7."]}, "structure": {"cell": {"a": 6.924}, "sites": [["La", "4a", 0, 0, 0], ["Pd", "4c", 0.25, 0.25, 0.25], ["Bi", "4b", 0.5, 0.5, 0.5]], "relaxed_in": "r²SCAN", "starting_structure": "a calculated one from the Materials Project", "before_relaxation": {"space_group": "F-43m", "cell": {"a": 6.925}, "sites": [["La", "4a", 0, 0, 0], ["Pd", "4c", 0.25, 0.25, 0.25], ["Bi", "4b", 0.5, 0.5, 0.5]]}}, "values": {"volume_Å3_per_atom": 27.66, "density_g_per_cm3": 9.09, "formation_energy_eV_per_atom": -1.102, "cohesive_energy_eV_per_atom": 4.53, "band_gap_eV": 0.37, "least_direct_gap_eV": 0.61, "magnetic_order": "none"}, "notes_on_the_results": {"notes": ["Relaxed LaPdBi: space group F-43m, 3 atoms in the primitive cell, 27.66 Å³ per atom, 9.09 g/cm³", "Neighbours: La has 4 Pd at 3.00 Å and 6 Bi at 3.46 Å. Pd has 4 Bi at 3.00 Å and 4 La at 3.00 Å. Bi has 4 Pd at 3.00 Å and 6 La at 3.46 Å.", "Formation energy: −1.102 eV per atom, from double hcp La (space group P6_3/mmc), fcc Pd (space group Fm-3m, ferromagnetic in r²SCAN, unlike the real metal; the moments lower it by about 10 meV per atom) and rhombohedral Bi (space group R-3m).", "Magnetism: no moments survive from a start with parallel spins.", "Band gap (r²SCAN): 0.37 eV, indirect, from Γ to a point near k = (0.79, 0, 0). The least direct gap is 0.61 eV, at Γ. Spin–orbit coupling, which is left out, may narrow or close this gap. In our tests on 266 insulators with bismuth, pooled over methods from PBE and r²SCAN to hybrids and G₀W₀, it took 0.45 eV off the gap in the median, and up to 1.7. Here k is in the reciprocal axes of the conventional cell."]}, "run_times": {"this_calculation": ["VASP, r²SCAN single point, 2 runs (3 atoms): 38 s (6×6×6 k-mesh) and 40 s (4×4×4 k-mesh, spin-polarised, light settings) on 4 vCPUs (AMD EPYC).", "The learned potential PET-OMat, finite-difference Hessian to precondition DFT's relaxation (3 atoms): 8 s on 4 vCPUs (Intel Xeon).", "VASP, r²SCAN relaxation (3 atoms, 5×5×5 k-mesh, 3 steps): 86 s on 4 vCPUs (AMD EPYC).", "VASP, r²SCAN single point with band energies (3 atoms, 6×6×6 k-mesh, bands at 77 k-points): 97 s on 4 vCPUs (AMD EPYC).", "Together these used 18 vCPU-minutes."]}}